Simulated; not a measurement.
{"formula": "ScMg2Zr", "space_group": "P4mm", "property": "orbital make-up of the electronic states", "method": {"name": "r²SCAN, with Löwdin's projections of the states", "program": "our DFT code", "known_error": "In our tests on 61 crystals, our DFT code and VASP agreed within 0.05 eV on a centre and 1 point on a share nine times in ten, but another choice of orbitals often changes a share by 10 to 60% of itself, and typically moves a centre by 0.1 eV, or by 0.3 for an early metal's d and 0.7 for a metal's p."}, "notes": ["Our DFT code projects the states on free atoms' orbitals, made orthogonal by Löwdin's method, and our own script averages over energy, so counts and shares are approximate.", "A shell's centre is the mean energy of the middle 80% of its filled states, over all its element's atoms, and its marks are the means around their 10% and 90% points. Its count includes its share of the bonds, so a formally empty shell has one too.", "Energies are from the Fermi level, and states are counted down to −17 eV. A shell may have gaps between its marks, so its centre is a mean and needn't be a level. Weight in a distant band can pull a mark far out, and the centre too.", "Densities of states are of both spins, and are converged to about 5%, except beside narrow peaks and in dips. Those at the Fermi level are averaged over about 0.1 eV, so beside a steep edge they take in its tail.", "The d shell of Sc is wide enough to take in part of the neighbours' states, so its weight in the filled states and at the Fermi level can be too high."], "caution": "Some of these results are doubtful; see the notes after them.", "structure": {"cell": {"a": 3.242, "c": 8.81}, "sites": [["Sc", "1a", 0, 0, 0], ["Mg", "1a", 0, 0, 0.4974], ["Mg", "1b", 0.5, 0.5, 0.7377], ["Zr", "1b", 0.5, 0.5, 0.2418]], "relaxed_in": "r²SCAN", "starting_structure": "a calculated one from the Alexandria database"}, "values": {"filled_shells": {"Sc 3d": {"electrons_per_atom": 1.9, "centre_eV": -0.9, "lower_mark_eV": -2.1, "upper_mark_eV": -0.2}, "Zr 4d": {"electrons_per_atom": 3.4, "centre_eV": -1.05, "lower_mark_eV": -2.4, "upper_mark_eV": -0.3}}, "states_at_the_fermi_level_per_eV_per_atom": 0.39, "mean_states_per_eV_per_atom_in_ranges_from_the_fermi_level": {"−1.5 to 0 eV": 0.95, "−0.3 to 0 eV": 0.64, "0 to 0.3 eV": 0.33, "0 to 1.5 eV": 0.74}, "shares_at_the_fermi_level_percent": {"Sc 3d": 31, "Zr 4d": 28, "the rest": 40}, "states_at_the_fermi_level_per_eV_per_atom_of_its_element": {"Sc 3d": 0.49, "Zr 4d": 0.44}}, "ground_state": {"method": "r²SCAN", "program": "our DFT code", "energy_above_hull_meV_per_atom": 0, "magnetic_order": "none"}, "notes_on_the_results": {"notes": ["Within 1.5 eV of the Fermi level the density of states, per eV and atom and averaged over about 0.1 eV, is highest (1.50) at −0.55 eV. It stays above half of that from −1.33 to −0.18 eV. Within 1.5 eV of the Fermi level it is lowest (0.28) at +0.30 eV.", "The rest of the states lies in shells that aren't named, such as most elements' outer s, or in no orbital, as between the atoms. At the Fermi level it is so large that the named shells are a poor description. Most metals' empty p shells aren't projected on, so their neighbours' counts and shares take in part of that weight."]}, "run_times": {"this_property": ["Our DFT code, r²SCAN single point with density of states (4 atoms, 484 k-points, 3,200-point k-mesh for the density of states): 29 s on 4 vCPUs (AMD EPYC)."]}}